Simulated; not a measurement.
{"formula": "Mg3Al14O24", "space_group": "Cm", "property": "point defect", "of": {"defect": "Be on Al's site", "site": ["Al", "2a", 0.668, 0, 0.672]}, "method": {"name": "HSE06 supercell at one k-point, with the atoms held where r²SCAN left them after a search in PBEsol, and corrected for its size", "program": "VASP 6.6.1, with our DFT code for the band gap and the permittivities, and pydefect 0.10.1 for the correction", "known_error": "Only two deep acceptors' levels were checked, which were 0.06 and 0.13 eV deeper than measured; it binds localised holes less deeply than our study in r²SCAN, by up to 2 eV in the widest gaps."}, "notes": ["Charges from +1 to −1 were calculated, in a supercell of 82 atoms whose images lie 9.7 Å apart. There, at one mean-value k-point, away from Γ, VASP relaxed twelve defect structures with PBEsol, and then, with r²SCAN, the best at each charge that the defect held. A relaxation stops, often at its first step in the second functional, once it is predicted to gain under 4 meV more in the first or 8 meV in the second, and that gain is counted. One that runs out of steps may have up to 50 meV left. The size correction (after Kumagai and Oba) uses a static permittivity of 8.1 to 8.6 by axis. Of three sites it is on the one that is lowest at a charge of −1, by 0.35 and 1.11 eV in PBEsol. Its other charges were started only there, and on another site its levels may differ. Of the eleven sites that Al has, only three were calculated.", "Only the nearest neighbours are listed, so longer bonds may be left out.", "The remaining notes are on the crystal's structure and ground state.", "The gap in r²SCAN is typically 20 to 30% too narrow, by our tests."], "caution": "Some of these results are doubtful; see the notes after them.", "structure": {"cell": {"a": 18.573, "b": 5.679, "c": 8.019, "beta": 114.62}, "sites": [["Mg", "2a", 0, 0, 0], ["Mg", "2a", 0.1724, 0, 0.4174], ["Mg", "2a", 0.5067, 0, 0.755], ["Al", "2a", 0.0913, 0, 0.7106], ["Al", "2a", 0.3333, 0, 0.3383], ["Al", "2a", 0.4166, 0, 0.0467], ["Al", "2a", 0.588, 0, 0.2076], ["Al", "2a", 0.668, 0, 0.672], ["Al", "2a", 0.752, 0, 0.3736], ["Al", "2a", 0.8396, 0, 0.0851], ["Al", "2a", 0.9195, 0, 0.5448], ["Al", "4b", 0.004, 0.2481, 0.3804], ["Al", "4b", 0.1732, 0.2453, 0.0374], ["Al", "4b", 0.3337, 0.242, 0.7231], ["O", "2a", 0.0773, 0, 0.462], ["O", "2a", 0.0963, 0, 0.953], ["O", "2a", 0.2467, 0, 0.1356], ["O", "2a", 0.2669, 0, 0.6333], ["O", "2a", 0.4134, 0, 0.8079], ["O", "2a", 0.4235, 0, 0.2989], ["O", "2a", 0.5816, 0, 0.4526], ["O", "2a", 0.5979, 0, 0.9872], ["O", "2a", 0.7517, 0, 0.1263], ["O", "2a", 0.7557, 0, 0.6238], ["O", "2a", 0.9064, 0, 0.7604], ["O", "2a", 0.9242, 0, 0.3048], ["O", "4b", 0.0005, 0.2216, 0.608], ["O", "4b", 0.0052, 0.2798, 0.151], ["O", "4b", 0.1614, 0.2519, 0.7937], ["O", "4b", 0.1711, 0.2807, 0.279], ["O", "4b", 0.3358, 0.2706, 0.4615], ["O", "4b", 0.3471, 0.2528, 0.9654]], "relaxed_in": "r²SCAN", "starting_structure": "a calculated one from the Materials Project"}, "values": {"host_band_gap_eV": 6.43, "stable_charges": [0, -1], "further_charges_may_be_stable": true, "transition_levels": [{"charges": "0/-1", "above_valence_band_eV": 1.06, "below_conduction_band_eV": 5.37}]}, "ground_state": {"method": "r²SCAN", "program": "our DFT code", "energy_above_hull_meV_per_atom": 21, "magnetic_order": "none"}, "notes_on_the_results": {"notes": ["VASP then ran HSE06 on two of the defect's structures and on the perfect cell, with the atoms held. Those are the states that were stable in r²SCAN or might become so, and the hybrid hasn't tested any other charge. The valence-band top is the perfect cell's highest level, moved by r²SCAN's step from its k-point to the true top, and the gap of 6.4 eV is HSE06's by our DFT code.", "As the Fermi level rises through the gap, the defect's charge goes from 0 to −1. (0/−1) lies 1.06 eV above the valence-band top and 5.37 eV below the conduction-band bottom. No positive state was found to be stable in the gap (but no starting structure put a second hole into the first one's distortion).", "Counting from the valence-band top, the study from r²SCAN's energies, in the same gap, has (0/−1) at 1.94 eV. That study's energy at a charge of 0 isn't plain r²SCAN's, whose self-interaction tends to spread a carrier. The trapped hole's energy is taken from its orbital, as calculated in the same structure without that carrier.", "At a charge of −1, it has 4 O at 1.62 to 1.87 Å, where Al had 4 O at 1.75 to 1.82 Å. At a charge of 0, with one unpaired electron and 81% of the atoms' spin on one O, it has 4 O at 1.59 to 1.81 Å, where Al had 4 O at 1.75 to 1.82 Å.", "With self-interaction taken out, the study in r²SCAN traps a hole 1.94 eV from the valence-band top, at a charge of 0. Methods can differ by half an eV or more on such a carrier, even on one structure.", "HSE06 often makes so wide a gap too narrow, by a few tenths of an eV or, in the widest, by over 2 eV, so levels may lie further from one edge or both than is given, and one just inside the true gap may be missed."]}, "run_times": {"this_property": ["Our DFT code, r²SCAN single point (41 atoms, 24 k-points): 41 s on 4 vCPUs (Intel Xeon).", "Our DFT code, HSE06 single point (41 atoms, 16 k-points): 83 s on 16 vCPUs (AMD EPYC).", "Our DFT code, r²SCAN single point with band energies (41 atoms, 48 k-points, bands at 4 k-points): 14 s on 16 vCPUs (AMD EPYC).", "Our DFT code, r²SCAN DFPT Γ-point phonons, permittivity and Born charges with their ground state (41 atoms, 24 k-points, further k-points of its own for the field's response): 1.9 min on 16 vCPUs (AMD EPYC).", "pydefect, finite-size charge corrections, 20 runs: 2 to 3 s each on 4 vCPUs (AMD EPYC), summing to 42 s.", "Its runs, timed or not, include those on the perfect crystal, and the semilocal search for the defect's structures."]}}